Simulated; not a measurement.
{"formula": "BaAg2SiTeSe3", "space_group": "P1", "property": "infrared spectrum", "method": {"name": "r²SCAN+rVV10, from the harmonic vibrations at Γ and the Born charges, with the response to a field in r²SCAN", "program": "dft", "known_error": "In our tests of r²SCAN on 200 measured infrared and Raman lines of 41 crystals, half of the frequencies were within 1.6% and nine in ten within 7%, soft ones worst, but no intensity was compared with a measurement."}, "notes": ["By symmetry, the optical modes are 21A, seen in both Raman and infrared spectra.", "Only a few kinds of bond are examined in naming a mode's motion, so it may also stretch others.", "The lines are at their harmonic, transverse frequencies. Stability away from Γ wasn't calculated. Intensities are areas, averaged over directions and for a mole of the formula as it's written. A relative one has the largest as 100. Only the main shares of the kinetic energy are given.", "The values leave out spin–orbit coupling.", "The remaining notes are on the crystal's structure and ground state.", "r²SCAN+rVV10 puts Cu's and Ag's filled d levels too high, so such a compound's gap is typically 0.6 to 1.1 eV too narrow, and can close."], "caution": "Some of these results are doubtful; see the notes after them.", "values": {"infrared_active_lines": 21, "strongest_line_cm-1": 402, "its_intensity_km_per_mol": 379, "total_intensity_km_per_mol": 1508, "highest_polar_longitudinal_frequency_cm-1": 426, "lines": [{"frequency_cm-1": 32, "symmetry": "A", "relative_intensity": 0, "raman_active": true, "kinetic_energy": "Ag 42%, Ba 29%, Se 15%"}, {"frequency_cm-1": 35, "symmetry": "A", "relative_intensity": 3, "raman_active": true, "kinetic_energy": "Ag 52%, Se 21%, Ba 19%"}, {"frequency_cm-1": 40, "symmetry": "A", "relative_intensity": 3, "raman_active": true, "kinetic_energy": "Ag 62%, Se 19%, Ba 17%"}, {"frequency_cm-1": 49, "symmetry": "A", "relative_intensity": 2, "raman_active": true, "kinetic_energy": "Ag 60%"}, {"frequency_cm-1": 52, "symmetry": "A", "relative_intensity": 0, "raman_active": true, "kinetic_energy": "Ag 91%"}, {"frequency_cm-1": 65, "symmetry": "A", "relative_intensity": 20, "raman_active": true, "kinetic_energy": "Ag 56%, Se 17%"}, {"frequency_cm-1": 87, "symmetry": "A", "relative_intensity": 14, "raman_active": true, "kinetic_energy": "Ba 41%, Te 20%, Ag 18%"}, {"frequency_cm-1": 93, "symmetry": "A", "relative_intensity": 13, "raman_active": true, "kinetic_energy": "Se 47%, Ba 21%, Ag 18%"}, {"frequency_cm-1": 104, "symmetry": "A", "relative_intensity": 11, "raman_active": true, "kinetic_energy": "Se 70%, Ba 21%"}, {"frequency_cm-1": 110, "symmetry": "A", "relative_intensity": 12, "raman_active": true, "kinetic_energy": "Se 57%, Ba 24%"}, {"frequency_cm-1": 112, "symmetry": "A", "relative_intensity": 11, "raman_active": true, "kinetic_energy": "Se 35%, Te 33%, Ba 31%"}, {"frequency_cm-1": 123, "symmetry": "A", "relative_intensity": 2, "raman_active": true, "kinetic_energy": "Se 62%, Te 26%"}, {"frequency_cm-1": 131, "symmetry": "A", "relative_intensity": 0, "raman_active": true, "kinetic_energy": "Se 72%"}, {"frequency_cm-1": 141, "symmetry": "A", "relative_intensity": 0, "raman_active": true, "kinetic_energy": "Se 48%, Te 30%, Ag 19%"}, {"frequency_cm-1": 153, "symmetry": "A", "relative_intensity": 12, "raman_active": true, "kinetic_energy": "Se 68%, Te 19%"}, {"frequency_cm-1": 173, "symmetry": "A", "relative_intensity": 19, "raman_active": true, "kinetic_energy": "Se 59%, Ag 36%"}, {"frequency_cm-1": 192, "symmetry": "A", "relative_intensity": 8, "raman_active": true, "kinetic_energy": "Se 51%, Ag 39%"}, {"frequency_cm-1": 207, "symmetry": "A", "relative_intensity": 0, "raman_active": true, "kinetic_energy": "Se 84%"}, {"frequency_cm-1": 365, "symmetry": "A", "relative_intensity": 83, "raman_active": true, "kinetic_energy": "Si 85%"}, {"frequency_cm-1": 402, "symmetry": "A", "relative_intensity": 100, "raman_active": true, "kinetic_energy": "Si 83%, Se 17%", "motion": "stretches Si–Se"}, {"frequency_cm-1": 413, "symmetry": "A", "relative_intensity": 81, "raman_active": true, "kinetic_energy": "Si 82%, Se 18%", "motion": "stretches Si–Se"}]}, "structure": {"cell": {"a": 6.486, "b": 6.527, "c": 6.603, "alpha": 112.45, "beta": 113.89, "gamma": 100.4}, "sites": [["Ag", "1a", 0, 0, 0], ["Ag", "1a", 0.3846, 0.3573, 0.0105], ["Ba", "1a", 0.1792, 0.6834, 0.4757], ["Si", "1a", 0.7183, 0.2119, 0.5235], ["Te", "1a", 0.3687, 0.8452, 0.1122], ["Se", "1a", 0.0603, 0.1792, 0.5204], ["Se", "1a", 0.6696, 0.544, 0.5099], ["Se", "1a", 0.7223, 0.2203, 0.874]], "relaxed_in": "r²SCAN+rVV10", "starting_structure": "a calculated one from the Open Quantum Materials Database"}, "ground_state": {"method": "r²SCAN+rVV10", "program": "dft", "energy_above_hull_meV_per_atom": 42, "magnetic_order": "none"}, "notes_on_the_results": {"notes": ["The second strongest line, at 365 cm⁻¹, is 83% as strong as the strongest, so a small error could make them change places.", "The Born charges, as means over directions and each element's atoms, are 1.14 for Ag, 2.79 for Ba, 2.61 for Si, −1.63 for Te and −2.02 for Se. A line's dipole needn't follow from the mean Born charges, since their principal values run from 0.48 to 1.60 for Ag, from −2.16 to −1.15 for Te and from −2.72 to −1.41 for Se."]}, "run_times": {"this_property": ["r²SCAN+rVV10 finite-difference Γ-point phonons with their ground state (8 atoms, 180 k-points): 4.5 min on 16 vCPUs (AMD EPYC).", "r²SCAN DFPT permittivity and Born charges with their ground state (8 atoms, 180 k-points, 8×8×8 k-mesh for the density and further k-points of its own for the field's response): 6.2 min on 16 vCPUs (AMD EPYC).", "Together these used 2.8 vCPU-hours."]}}